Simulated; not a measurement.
{"material": "amorphous Zr₈₆Sc₁₄ oxide", "family": "amorphous high-κ oxides", "design": {"base": "Zr", "second": "Sc", "second_percent": 14, "third": null, "third_percent": 0, "fourth": null, "fourth_percent": 0, "nitrogen": 0}, "nominal_atomic_percent": {"O": 65.87, "Sc": 4.78, "Zr": 29.35}, "method": "One cell of this glass, which learned potentials quenched from the melt and DFT then relaxed. One cell's values scatter about the glass's. Springs kept the hot anions from pairing. So fast a quench leaves more disorder than a real glass has, and the composition may really crystallise or unmix. VASP then calculated the cells in r²SCAN+rVV10 at one k-point, without spin. A cell counts as relaxed if no force is over 0.15 eV/Å. A learned potential proposes how the ions follow a strain or a field, and directions in which it slides are pinned. That can leave one cell's modulus a fifth too high. The moduli are Voigt's averages, an upper bound. Neighbours are counted within 1.32 times the cation's usual distance to its three nearest anions, and their means are over the cations. The mean bond length averages each kind of bond's median. The formation energy is from the elements' crystals and molecules, whose runs had their own cutoff and k-meshes, with no correction. The electrons' responses are plain r²SCAN's. The spectrum is of independent electrons on a finer mesh, with the empty bands raised by HSE06's shift. Tauc's line is fitted where α is 30,000 to 200,000 per cm, and no gap is given where it ends well below the cells' lowest transitions. The index is at 633 nm, from ε∞ in a finite field, with that spectrum's dispersion.", "check_against_measurements": {"summary": "Against measurements on dense films and bulk glasses of oxides and oxynitrides, this method's mean error, and its root-mean-square error in a change, were: density 1% low and 5% (45 cases); Young's modulus 18% low and 21% (29 cases); index 1% high and 3% (34 cases); dielectric constant κ 3% low and 37% (76 cases); Tauc gap 13% low and 23% (31 cases, and 1 with no value). Over amorphous materials of all sorts, they were 1% high and 2% for 50 bond lengths, and 1% high and 13% for 53 coordination numbers. No formation energy or thermal conductivity was compared.", "properties": {"density": {"bar": "met", "least_change_taken_as_resolved": "12%"}, "Young's modulus": {"bar": "missed, with an error in a change of 21% (23% among films), against a bar of 11% and 64% for predicting no change", "least_change_taken_as_resolved": "26%"}, "refractive index": {"bar": "missed, with an error in a change of 4.1% among films, against a bar of 3.5% and 19% for predicting no change", "least_change_taken_as_resolved": "7%"}, "dielectric constant κ": {"bar": "missed, with an error in a change of 37% (45% among films), against a bar of 15% and 90% for predicting no change", "least_change_taken_as_resolved": "57%"}, "Tauc gap": {"bar": "missed, with an error in a change of 23%, against a bar of 9% and 39% for predicting no change", "least_change_taken_as_resolved": "26%"}, "mean bond length": {"bar": "missed, with an error in a change of 2.7% among films, against a bar of 2% and 22% for predicting no change", "least_change_taken_as_resolved": "4%"}, "mean coordination number": {"bar": "missed, with an error in a change of 13% (15% among films), against a bar of 10% and 69% for predicting no change", "least_change_taken_as_resolved": "17%"}}}, "known_limit": "In the comparison with measurements, five of nine films with much La or Zr had a calculated κ of 1.6 to 1.8 times the measured one, though two of LaLuO₃ had a third too little. So a rise in κ that comes from adding either may not be real.", "atoms_in_the_cell": {"O": 64, "Sc": 4, "Zr": 29}, "density_g_per_cm3": 5.336, "youngs_modulus_gpa": 133.66, "mean_coordination": 6.636, "mean_bond_length_angstrom": 2.148, "formation_energy_ev_per_atom": -3.642, "bulk_modulus_gpa": 115.895, "shear_modulus_gpa": 51.102, "failures": [], "structure_from_the_learned_potential": {"cubic_cell_side_angstrom": 10.613, "positions_angstrom": {"O": [[5.086, 0.439, 7.801], [2.093, 4.387, 5.876], [7.888, 5.475, 3.328], [3.037, 9.596, 9.777], [2.904, 3.686, 8.871], [7.837, 3.184, 4.938], [8.391, 6.98, 6.707], [8.067, 8.26, 2.543], [5.474, 7.206, 2.611], [9.256, 6.467, 9.086], [7.717, 1.427, 7.921], [5.038, 1.409, 1.825], [9.404, 1.685, 3.489], [4.368, 2.963, 6.487], [1.484, 8.805, 7.815], [4.085, 3.875, 0.473], [6.944, 9.364, 7.644], [5.754, 3.562, 8.452], [0.913, 10.147, 4.164], [0.08, 2.684, 1.748], [9.141, 4.7, 1.058], [4.051, 9.475, 2.329], [6.404, 5.069, 0.454], [0.215, 3.918, 9.122], [4.104, 5.787, 4.884], [10.199, 0.938, 7.666], [9.873, 7.085, 1.109], [4.835, 4.358, 2.863], [5.048, 1.652, 9.986], [10.476, 1.498, 10.175], [2.32, 0.635, 7.284], [8.439, 10.168, 4.831], [2.212, 4.483, 3.278], [10.219, 4.575, 4.458], [2.399, 0.947, 1.858], [5.217, 2.191, 4.277], [7.461, 7.828, 0.045], [8.312, 10.495, 10.365], [3.499, 5.901, 7.847], [6.473, 5.135, 5.885], [2.29, 7.724, 5.334], [6.718, 0.91, 5.921], [7.499, 0.21, 2.172], [3.727, 6.569, 10.507], [5.552, 7.917, 5.221], [2.475, 1.902, 4.272], [10.304, 9.049, 6.068], [4.312, 8.388, 7.455], [5.862, 10.214, 3.924], [1.247, 6.539, 8.934], [0.141, 5.834, 6.557], [1.584, 4.855, 0.711], [2.507, 6.958, 2.829], [8.524, 3.886, 7.393], [5.638, 9.796, 0.146], [7.491, 2.741, 2.26], [10.42, 7.202, 4.0], [7.704, 2.307, 10.33], [3.639, 9.932, 5.044], [10.121, 10.241, 1.971], [2.446, 1.386, 9.833], [0.543, 9.164, 10.228], [5.993, 6.368, 8.423], [9.209, 8.991, 8.417]], "Sc": [[9.436, 8.94, 0.419], [5.96, 5.659, 3.87], [1.415, 2.891, 0.063], [3.824, 0.263, 0.472]], "Zr": [[4.738, 4.988, 9.455], [7.866, 6.323, 1.411], [1.115, 0.001, 9.084], [7.279, 1.261, 3.966], [3.628, 3.631, 4.624], [3.755, 1.896, 8.163], [5.479, 9.838, 6.157], [8.724, 5.163, 5.856], [1.307, 5.963, 4.483], [3.034, 7.84, 8.989], [6.254, 9.211, 1.998], [3.838, 8.051, 3.824], [10.567, 5.711, 10.5], [1.788, 9.671, 5.97], [4.044, 0.749, 3.431], [3.296, 5.38, 1.724], [6.554, 0.43, 9.396], [4.984, 6.556, 6.608], [8.719, 10.336, 6.867], [6.546, 2.947, 6.631], [9.24, 2.464, 8.77], [8.928, 1.259, 1.189], [10.414, 7.551, 7.606], [0.887, 1.25, 3.089], [1.69, 4.827, 7.753], [9.179, 3.757, 2.986], [7.574, 7.569, 8.635], [5.941, 3.022, 0.906], [9.707, 9.002, 3.74]]}}, "structure_relaxed_by_dft": {"cubic_cell_side_angstrom": 10.62, "positions_angstrom": {"O": [[5.095, 0.464, 7.773], [2.101, 4.425, 5.873], [7.899, 5.468, 3.34], [3.06, 9.627, 9.757], [2.872, 3.693, 8.896], [7.862, 3.176, 4.947], [8.381, 6.978, 6.736], [8.05, 8.244, 2.585], [5.47, 7.198, 2.614], [9.265, 6.531, 9.134], [7.714, 1.432, 7.932], [5.062, 1.409, 1.835], [9.419, 1.672, 3.489], [4.35, 2.98, 6.502], [1.489, 8.81, 7.8], [4.105, 3.88, 0.47], [6.941, 9.379, 7.663], [5.722, 3.538, 8.464], [0.884, 10.162, 4.166], [0.089, 2.676, 1.74], [9.163, 4.708, 1.063], [4.071, 9.48, 2.331], [6.416, 5.069, 0.451], [0.197, 3.938, 9.146], [4.111, 5.82, 4.87], [10.203, 0.966, 7.653], [9.869, 7.106, 1.127], [4.847, 4.353, 2.877], [5.048, 1.633, 9.992], [10.486, 1.494, 10.164], [2.321, 0.635, 7.302], [8.44, 10.165, 4.828], [2.221, 4.476, 3.275], [10.232, 4.569, 4.456], [2.42, 0.912, 1.893], [5.225, 2.184, 4.312], [7.452, 7.848, 0.07], [8.329, 10.503, 10.346], [3.495, 5.905, 7.849], [6.465, 5.121, 5.885], [2.288, 7.743, 5.323], [6.754, 0.902, 5.924], [7.515, 0.199, 2.162], [3.716, 6.57, 10.508], [5.563, 7.926, 5.228], [2.482, 1.901, 4.293], [10.302, 9.059, 6.076], [4.326, 8.385, 7.471], [5.868, 10.217, 3.929], [1.24, 6.546, 8.937], [0.12, 5.83, 6.578], [1.59, 4.866, 0.711], [2.504, 6.963, 2.821], [8.499, 3.891, 7.401], [5.648, 9.808, 0.147], [7.501, 2.745, 2.267], [10.414, 7.198, 4.029], [7.717, 2.311, 10.346], [3.645, 9.94, 5.054], [10.119, 10.224, 1.938], [2.45, 1.393, 9.861], [0.576, 9.14, 10.197], [6.007, 6.362, 8.427], [9.21, 9.016, 8.418]], "Sc": [[9.467, 8.945, 0.369], [5.967, 5.659, 3.874], [1.404, 2.912, 0.031], [3.826, 0.248, 0.488]], "Zr": [[4.746, 5.0, 9.461], [7.876, 6.326, 1.419], [1.124, 0.017, 9.075], [7.294, 1.262, 3.956], [3.628, 3.629, 4.633], [3.773, 1.912, 8.199], [5.495, 9.843, 6.147], [8.728, 5.161, 5.851], [1.311, 5.966, 4.482], [3.023, 7.853, 9.001], [6.27, 9.204, 1.997], [3.837, 8.045, 3.828], [10.58, 5.734, 10.52], [1.779, 9.691, 5.968], [4.056, 0.746, 3.441], [3.308, 5.375, 1.729], [6.554, 0.408, 9.388], [4.983, 6.562, 6.614], [8.724, 10.365, 6.864], [6.541, 2.937, 6.624], [9.228, 2.48, 8.773], [8.955, 1.246, 1.18], [10.408, 7.568, 7.607], [0.898, 1.262, 3.105], [1.677, 4.841, 7.759], [9.193, 3.747, 2.98], [7.57, 7.588, 8.649], [5.959, 3.014, 0.901], [9.696, 8.995, 3.731]]}}, "run_times": ["melt and quench on the learned potential PET-MAD-S 1.6 (with VASP's single points, to correct its pressure), 6 runs (97 to 102 atoms): 3,798 to 9,732 s each on 4 vCPUs (AMD EPYC, Intel Xeon).", "r²SCAN+rVV10 relaxation in VASP, 6 runs (97 to 102 atoms): 397 to 1,967 s each on 16 vCPUs (AMD EPYC).", "r²SCAN response to a field in VASP, 4 runs (97 to 102 atoms): 1,057 to 2,694 s each on 16 vCPUs (AMD EPYC, Intel Xeon).", "r²SCAN+rVV10 force constants in VASP, 4 runs (97 to 102 atoms): 706 to 767 s each on 16 vCPUs (AMD EPYC, Intel Xeon).", "r²SCAN+rVV10 elastic constants in VASP, 6 runs (97 to 102 atoms): 530 to 1,665 s each on 16 vCPUs (AMD EPYC, Intel Xeon).", "HSE06 levels in VASP, 4 runs (97 to 102 atoms): 190 to 307 s each on 16 vCPUs (AMD EPYC, Intel Xeon).", "r²SCAN optical spectrum in VASP, 4 runs (97 to 102 atoms): 626 to 1,267 s each on 16 vCPUs (AMD EPYC, Intel Xeon)."]}